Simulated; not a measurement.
{"formula": "FrAmO2", "space_group": "P6_3/mmc", "property": "relaxed structure and formation energy", "method": {"name": "r²SCAN", "program": "dft", "known_error": "On compounds of Pa to Cm in our tests, with or without rVV10, it missed over 50 measured formation enthalpies by 0.07 to 0.08 eV per atom and 147 volumes by 2.2% on average."}, "notes": ["DFT took every step of the relaxation. No distortion of lower symmetry was looked for, except any that an order of spins or orbitals brings, so the crystal may be unstable against one.", "The values with spin–orbit coupling rest on a further run, with no atom moved and the spins started along c. All the others leave it out. With Pa to Cm we haven't tested the coupling's effect on the formation energy against measurement, and it can differ much between functionals and between programs.", "The hull is built from a list of measured and predicted phases of these elements, in the same method. Most of those were relaxed by a learned potential and then loosely by DFT, which in a few left the potential's cell as it was.", "The density takes Am's mass number as 243.", "Nearly all the compounds of Am and Fr from which the hull is built are copies of like elements' compounds, so a missing competing phase is likelier than usual.", "A partly filled 5f shell has several states in r²SCAN, and a calculation can end in one that is up to 0.1 eV per atom above the lowest, with another gap and another ranking of the magnetic orders. In our tests, r²SCAN's volumes for metals with moments on americium ran from 4 to 15% too large. In our tests against measurement, r²SCAN bound trivalent americium too weakly, by about 0.8 eV for each Am atom, and tetravalent by 0.4. So it can make americium divalent where it really isn't.", "The moments on americium are the spins alone, without the orbital moment. In trivalent americium, the usual kind, the orbital moment cancels the spin, so americium may really have no moment.", "Francium and americium have no stable isotopes, so this crystal is radioactive.", "Without a U, r²SCAN can turn an insulating oxide or halide with moments into a metal.", "r²SCAN can give a metal moments that are too large, or that the real one lacks, and can choose the wrong order."], "caution": "Some of these results are doubtful; see the notes after them.", "structure": {"cell": {"a": 3.706, "c": 13.814}, "sites": [["Fr", "2c", "1/3", "2/3", 0.25], ["Am", "2a", 0, 0, 0], ["O", "4f", "1/3", "2/3", 0.5802]], "relaxed_in": "r²SCAN", "before_relaxation": {"source": "a guess, made by putting other elements into another crystal's structure, with its cell estimated from like compounds, by learned potentials and a fit to DFT's volumes", "space_group": "P6_3/mmc", "cell": {"a": 3.704, "c": 13.802}, "sites": [["Fr", "2c", "1/3", "2/3", 0.25], ["Am", "2a", 0, 0, 0], ["O", "4f", "1/3", "2/3", 0.584]]}}, "values": {"formation_energy_eV_per_atom": -2.424, "energy_above_hull_meV_per_atom": 0, "band_gap_eV": 0.0, "states_at_fermi_level_per_eV_per_atom": 0.1, "unenhanced_sommerfeld_coefficient_mJ_per_K2_per_mol_of_atoms": 0.23, "density_g_per_cm3": 10.07, "volume_Å3_per_atom": 20.54, "magnetic_order": "ferromagnetic", "kind_of_order_is_decided_in_this_method": false, "net_moment_μB_per_formula_unit": 6.0, "formation_energy_with_spin_orbit_eV_per_atom": -2.476, "band_gap_with_spin_orbit_eV": 0.0, "states_at_fermi_level_with_spin_orbit_per_eV_per_atom": 0.28, "dimensions_of_bonding": 3, "is_polar": false, "nearest_neighbours_Å": {"Am–O": 2.41, "Fr–O": 3.17}, "neighbours": {"Fr": "6 O at 3.17 Å [distorted FrO₆ trigonal prism]", "Am": "6 O at 2.41 Å [AmO₆ octahedron, angles 79 to 101°]", "O": "3 Am at 2.41 Å and 3 Fr at 3.17 Å"}, "shortest_distances_of_other_pairs_Å": {"Fr–Fr": 3.71, "Am–Am": 3.71}, "lowest_mixture_of_other_formulas": [{"formula": "Fr2Am3O6", "space_group": "C2/m", "share_of_atoms": 0.917, "formation_energy_eV_per_atom": -2.645, "structure_is_by_analogy": true}, {"formula": "Fr", "share_of_atoms": 0.083}], "energy_above_that_mixture_meV_per_atom": 0}, "notes_on_the_results": {"notes": ["The states at the Fermi level are averaged over about 0.1 eV. Its bands overlap so little that this average may be what gives it most of them, so they and the Sommerfeld coefficient are only rough.", "Through its 6 O, Am shares edges with 6 Am. That count leaves out Fr.", "The formation energy is relative to bcc Fr (a calculated form, as the solid has never been made), distorted double hcp Am (antiferromagnetic in r²SCAN, unlike the real metal) and O₂ molecules.", "Another structure of this formula, one built by analogy with a form of RbSmO₂, in space group R-3m, lies 3 meV per atom above the crystal, which counts as a tie, and has nearly the same volume.", "The relaxed crystal is itself among the listed phases, one built by analogy with a form of CsSmO₂.", "The magnetic order is undecided, since the lowest states are too close to rank with confidence.", "Any gap is under 0.05 eV, as the valence and conduction bands touch or nearly do. They are at most 0.04 eV apart. DFT can miss strong correlation in the 5f bands of americium, so the real states at the Fermi level may be quite different.", "With spin–orbit coupling it has no gap, as the valence and conduction bands, of both spins together, overlap by at least 0.16 eV."]}, "run_times": {"relaxation_and_ground_state": ["r²SCAN single point, 6 runs (spin-polarised): from 26 s (8 atoms, 192 k-points, light settings) to 1.7 min (8 atoms, 676 k-points) on 4 vCPUs (Intel Xeon), summing to 5.4 min.", "r²SCAN single point, 7 runs (spin-polarised): from 11 s (16 atoms, 96 k-points, light settings) to 48 s (32 atoms, 48 k-points, light settings) on 16 vCPUs, summing to 3.4 min.", "r²SCAN relaxation (8 atoms, 300 k-points, spin-polarised, 5 steps): 38 s on 16 vCPUs (Intel Xeon).", "r²SCAN single point with band energies, 3 runs (8 atoms, 676 k-points, spin-polarised): from 30 s (bands at 127 k-points) to 74 s (bands at 391 k-points) on 16 vCPUs (Intel Xeon), summing to 2.3 min.", "r²SCAN single point with band energies, 2 runs (8 atoms, 676 k-points, spin-polarised): 79 s (bands at 6 k-points) and 88 s (bands at 10 k-points) on 4 vCPUs (Intel Xeon).", "r²SCAN single point with density of states (8 atoms, 192 k-points, 1,536-point k-mesh for the density of states, spin-polarised): 14 s on 16 vCPUs (Intel Xeon).", "r²SCAN+SOC single point with density of states (8 atoms, 192 k-points, 1,536-point k-mesh for the density of states): 3.3 min on 16 vCPUs (Intel Xeon).", "r²SCAN+SOC single point with band energies (8 atoms, 192 k-points, bands at 12 k-points): 2.2 min on 16 vCPUs (Intel Xeon).", "Together these used 3.8 vCPU-hours."]}}